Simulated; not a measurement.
{"property": "binding of a point defect to a dislocation", "host": "SiC", "host_structure": "zinc-blende", "dislocation": "30° Shockley partial", "burgers_vector": "1/6⟨112⟩, 1.78 Å long", "line": "⟨110⟩", "glide_plane": "{111}", "core": "C core", "form": "glide set, with its core atoms paired along the line", "defect": "Cl in place of C", "series": ["Substitutes for C, and its vacancy, at the 30° Shockley partial (C core) in 3C-SiC, by defect", "Cl in place of C at the dislocations of 3C-SiC, by dislocation"], "definition": "The defect's energy in the perfect crystal less that at its best place found at the core, each over the same cell without it, so that a positive value means attraction. The defect is defined by the atoms added and removed, and may take any shape. The main value has the Fermi level at the middle of each method's own gap, and on each side the charge that HSE06 makes stable there, among those found. The cores' own bands keep their filling.", "cell": "A periodic cell of 576 atoms, 12.3 Å long along the line, has two straight dislocations of opposite sign, joined by a ribbon of intrinsic stacking fault. Each lies 15 Å from the nearest other, and the cell was strained to cancel its mean stress, except along the line. The two cores are chemically unlike. One dislocation takes the defect.", "method": "Plane-wave PAW DFT in our DFT code, at 0 K, with no vibrations or spin–orbit coupling. Every run has a cutoff of 330 eV (the middle of its fade, and below the program's default for many elements) and Gaussian smearing of 0.01 eV. r²SCAN relaxed the structures, at its own lattice. The values in HSE06 and a dielectric-dependent r²SCAN hybrid (15.3% exact exchange, which is 1/ε∞ in r²SCAN) are single points on those. Each supercell's energy follows our DFT code's search for lower electronic states, magnetic ones included. The reference is a perfect supercell of 576 atoms with the same length along the line. Forces are under 0.02 eV/Å, at the k-point (¼, ¼, ¼). Charged cells have Kumagai and Oba's correction, with r²SCAN's static permittivity (a mean of 9.8), and the two cells are aligned by the potential at the atoms farthest from the cores. A charge counts only where our own test finds its carriers bound to the defect, and not spread through the cell or along a core. A carrier that only a hybrid's own relaxation would trap is missed.", "search": "At the core the learned potential PET-MAD made 62 relaxations, from unlike sites and from random leaps. At each charge of the main search another learned potential relaxed 39 starts. DFT relaxed 14 structures: the lowest of those and some sites picked for their strain or bonding, and at other charges its own lowest and some with a bond opened. The perfect crystal was searched likewise, with 4 in DFT.", "known_errors": "This kind of calculation missed its small check against measurements. In Si, r²SCAN binds neutral O 44% and neutral B 90% more strongly than measured, and neutral Au 53% more weakly, though measurements average over sites. A weaker check of sites, mostly against images of nitride alloys, passed with 9 of 10: in eight cases in GaN, AlN and diamond (four from one experiment) r²SCAN puts the solute on the observed side of the core, as its size alone would, and in GaN it picks the dislocation that gathers more Al, but not the one that gathers more Mg. Binding energies in other hosts, and the charge levels, are unchecked. In 15 repeats, a cell with 1.8 times the atoms changed r²SCAN's binding by 0.025 eV (3%) on average, and by up to 0.08 eV (20%) for a charged dopant in GaAs. In 5, a longer line changed it by 0.016 eV (1%) on average. In 29 random cases, two searches from different seeds, one twice as wide and neither with exchanges of atoms, gave main values within 0.05 eV in 25. For a vacancy and an interstitial in SiC they differed by 0.6 and 0.7 eV (19 and 66%). In 6 cases the energy at some charge differed by over 0.1 eV, so the other charges and the levels are less sure. On 67 bindings in 14 semiconductors, r²SCAN in VASP differed by 0.024 eV (2%) on average, and at most by 0.18 eV (43%), for Cu in InP. That leaves out five in which VASP ended in another spin state, and those in which it gave no value. In 58 tests of r²SCAN, PBEsol and RPBE on small cells, these settings gave forces within 0.5% of those at 600 eV with the default cores.", "charge": {"at_the_core": 1, "in_the_perfect_crystal": 3}, "binding_energy_eV": {"r²SCAN": 2.95, "HSE06": 2.47, "dielectric-dependent r²SCAN hybrid": 2.84}, "agreement": "All find attraction. They span 0.48 eV, or 17% of their mean size.", "by_charge": {"+3": {"r²SCAN at the core": "not calculated", "r²SCAN in the perfect crystal": "4 Si at 2.29 Å, 0.0 μB"}, "+2": {"r²SCAN at the core": "3 Si at 2.16–2.20 Å, 1.0 μB", "r²SCAN in the perfect crystal": "4 Si at 2.31 Å, 1.0 μB", "binding_eV": {"r²SCAN": 2.79, "HSE06": 2.62}}, "+1": {"r²SCAN at the core": "3 Si at 2.15–2.20 Å, 0.0 μB", "r²SCAN in the perfect crystal": "4 Si at 2.32–2.33 Å, 0.0 μB", "binding_eV": {"r²SCAN": 3.49, "HSE06": 3.43}}, "0": {"r²SCAN at the core": "3 Si at 2.16–2.17 Å, 1.0 μB", "r²SCAN in the perfect crystal": "leaves electrons in a band"}, "−1": {"r²SCAN at the core": "3 Si at 2.12–2.29 Å, 0.0 μB, but not stable while the clean core is neutral, so the core itself may hold these carriers", "r²SCAN in the perfect crystal": "not calculated"}}, "charge_levels": {"about": "Transitions between the charges that count, in eV above the perfect crystal's valence edge, so with no shallow, hydrogen-like ones. HSE06 has only the charges that r²SCAN makes stable, or nearly so, in or near its gap, at the core or in the crystal. The core's are given only within the window in which the clean core stays neutral, as judged by the clean array's bands and by opening a bond to trap two carriers.", "r²SCAN": {"crystal's_gap": 1.72, "in_the_perfect_crystal": {"+3/+2": 0.97, "+2/+1": 1.29}, "window": [0.49, 1.72], "at_the_core": {"+2/+1": 0.59, "+1/0": 1.46}, "binding_eV_with_the_Fermi_level_at_the_window's_ends": [2.3, 3.75]}, "HSE06": {"crystal's_gap": 2.23, "in_the_perfect_crystal": {"+3/+2": 1.43, "+2/+1": 1.76}, "window": [0.53, 2.23], "at_the_core": {"+2/+1": 0.95, "+1/0": 2.16}, "binding_eV_with_the_Fermi_level_at_the_window's_ends": [1.72, 3.5]}}, "by_place": {"about": "r²SCAN's binding at each unlike place that it relaxed, with the charge +1 there and in the perfect crystal.", "columns": ["x from the core's middle (Å)", "y", "the clean site's volume (% over the crystal's)", "nearest atoms", "binding (eV)"], "rows": [[-0.2, -0.5, -4.2, "3 Si at 2.15–2.20 Å", 3.49], [-0.2, -0.4, -3.5, "3 Si at 2.15–2.19 Å", 3.48], [-0.2, -0.5, -4.2, "3 Si at 2.17–2.18 Å", 3.34], [-1.5, 2.1, 7.1, "4 Si at 2.29–2.68 Å", 0.61], [7.5, 7.2, 0.2, "4 Si at 2.31–2.36 Å", -0.02, "between the dislocations"], [0.8, -3.0, -6.5, "4 Si at 2.14–2.62 Å", -0.34]]}, "structures_in_r²SCAN": {"about": "Of the main states. Atoms are given in Å from the guest, with z along the line, and at the core y normal to {111}. The crystal's nearest neighbours are 1.89 Å apart. A Löwdin charge depends on its basis, and suits only a comparison of the two places.", "clean_core": {"period_ang": 6.16, "in_6.16_ang_of_line": {"rings_of_3_4_5_or_7_atoms": {"5": 3}, "atoms_without_their_four_usual_neighbours": {"C bonded to 1 C and 3 Si": 2}}, "shortest_and_longest_bonds_ang": {"Si–C": [1.81, 1.98], "C–C": [1.74, 1.74]}, "least_and_greatest_bond_angle_deg": [89, 128]}, "at_the_core": {"ang_from_the_core's_middle": 0.5, "side": "the extra half-plane's (compressed)", "clean_site's_Voronoi_volume_percent_over_the_crystal's": -4.2, "clean_site's_neighbours": {"C": 1, "Si": 3}, "electron's_potential_energy_at_the_clean_site_over_the_far_atoms'_eV": -0.61, "nearest_atoms": "3 Si at 2.15–2.20 Å", "ang_off_its_site": 0.95, "host_atoms_that_moved_over_0.3_bonds": 1, "Lowdin_charge_e": 0.12, "moment_added_to_the_cell_muB": 0.0, "charge_correction_eV": 0.09, "atoms": ["Cl 0.00 0.00 0.00", "Si 1.97 0.85 -0.05", "Si 0.02 -2.18 0.27", "Si -1.92 0.85 0.65", "C -2.51 0.10 -1.01", "C 0.89 -2.47 -1.33", "C 2.57 0.10 1.54", "C 1.46 2.60 -0.32", "C 2.57 0.09 -1.60", "C -1.77 -2.47 0.41", "C -1.39 2.62 0.88", "Si -1.57 0.71 -2.61", "C 0.90 -2.48 1.80", "C 0.00 -0.03 3.32", "C -2.58 0.10 2.14", "Si -2.61 -1.81 -1.11"]}, "in_the_perfect_crystal": {"nearest_atoms": "4 Si at 2.29 Å", "ang_off_its_site": 0.0, "host_atoms_that_moved_over_0.3_bonds": 0, "Lowdin_charge_e": 0.15, "moment_added_to_the_cell_muB": 0.0, "charge_correction_eV": 0.86, "atoms": ["Cl 0.00 0.00 0.00", "Si -1.08 0.77 -1.86", "Si -1.08 0.77 1.86", "Si 0.00 -2.29 0.00", "Si 2.16 0.77 0.00", "C 0.00 0.00 3.10", "C 0.00 0.00 -3.10", "C 2.69 0.00 1.56", "C 0.90 -2.54 1.56", "C 2.69 0.00 -1.56", "C 0.90 -2.54 -1.56", "C 1.79 2.54 0.00", "C -1.80 -2.54 0.00", "C -2.70 0.00 -1.55", "C -0.90 2.54 1.55", "C -2.70 0.00 1.55", "C -0.90 2.54 -1.55"]}}, "run_times": ["r²SCAN relaxation of the host alone in the dipole's cell, with a search for lower electronic states, in our DFT code (576 atoms): 290 s on 16 vCPUs (AMD EPYC).", "a search of a defect's sites and shapes, with the learned potential PET-MAD, 2 runs (576 atoms): 241 to 258 s each on 16 vCPUs (AMD EPYC, Intel Xeon).", "r²SCAN relaxation of the defect in the dipole's cell, with a search for lower electronic states, in our DFT code, 14 runs (576 atoms): 19 to 77 s each on one H100.", "relaxations with a learned potential, and not DFT, 9 runs (576 atoms): 4 to 16 s each on one shared H100.", "r²SCAN relaxation of the host after the guest has left, in the dipole's cell, with a search for lower electronic states, in our DFT code, 5 runs (576 atoms): 21 to 26 s each on one H100.", "HSE06 single point of the defect in the dipole's cell, with a search for lower electronic states, in our DFT code, 3 runs (576 atoms): 31 to 36 s each on one H100.", "HSE06 single point of the host alone in the dipole's cell, with a search for lower electronic states, in our DFT code (576 atoms): 27 s on one H200.", "r²SCAN relaxation of carriers that the clean core traps, in the dipole's cell, with a search for lower electronic states, in our DFT code, 2 runs (576 atoms): 24 to 25 s each on one H100.", "HSE06 single point of carriers that the clean core traps, in the dipole's cell, with a search for lower electronic states, in our DFT code (576 atoms): 36 s on one H100.", "dielectric-dependent r²SCAN hybrid single point of the defect in the dipole's cell, with a search for lower electronic states, in our DFT code (576 atoms): 41 s on one H100.", "dielectric-dependent r²SCAN hybrid single point of the host alone in the dipole's cell, with a search for lower electronic states, in our DFT code (576 atoms): 38 s on one H200.", "r²SCAN relaxation of the host alone in the perfect supercell, with a search for lower electronic states, in our DFT code (576 atoms): 245 s on 16 vCPUs (AMD EPYC).", "r²SCAN relaxation of the defect in the perfect supercell, with a search for lower electronic states, in our DFT code, 4 runs (576 atoms): 19 to 36 s each on one H100.", "HSE06 single point of the defect in the perfect supercell, with a search for lower electronic states, in our DFT code, 3 runs (576 atoms): 30 to 31 s each on one H100.", "HSE06 single point of the host alone in the perfect supercell, with a search for lower electronic states, in our DFT code (576 atoms): 29 s on one H200.", "dielectric-dependent r²SCAN hybrid single point of the defect in the perfect supercell, with a search for lower electronic states, in our DFT code (576 atoms): 39 s on one H100.", "dielectric-dependent r²SCAN hybrid single point of the host alone in the perfect supercell, with a search for lower electronic states, in our DFT code (576 atoms): 36 s on one H200."]}